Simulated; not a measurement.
{"film": "amorphous In–Ga oxide (In:Ga = 1:1)", "defect": "an oxygen vacancy", "method": "Plane-wave PAW DFT in VASP 6.6.1, with the potentials In_d, Ga_d_GW, Zn, O and H, at 450 eV, in a periodic amorphous cell of about 72 metal atoms, made self-consistent at the one k-point (¼, ¼, ¼). Each run begins with a rough one in PBEsol, which in a charged cell gives a BRMIX warning, as it starts from neutral atoms. Every run is a single point at a structure that r²SCAN relaxed in our DFT code, in a cell that a learned potential had quenched. A defect's structure is a minimum from a search about one site. It needn't be the lowest there, nor its charge the stable one. The cell has one defect for about 100 O, and a uniform background cancels any charge. Its O are matched to the perfect film's by the least movement, which also names any vacant site, and a distance from the defect is from the nearest of that site and its H. The O K edge is the absorption of X-rays by one O's 1s electron, in the dipole approximation, as the mean of three polarisations. The cell is made self-consistent, without spin, with a whole 1s electron or half of one taken from that O and from the cell, in the meta-GGA r²SCAN or LAK. With that density held, the empty levels are found at four special k-points. A line's energy is its level, plus the cost in total energy of the whole hole in the same functional, plus one constant for each method, which puts crystalline ZnO's highest peak at 537.6 eV, the median of seven published spectra, which span 1.1 eV. Lines are Gaussians, 1 eV wide at half height, and there are no vibrations or excitations of a second electron. Everything is for 528 to 548 eV. The edge is where the cross-section first reaches 0.25 Mb, the mean energy is weighted by it, and a peak is a maximum that stands out by 3% of the highest. An initial-state shift is the depth of r²SCAN's 1s level with no hole, less the mean in the perfect cell. For that, the levels of the half of the atoms that lie furthest from the defect are aligned with the perfect cell's. The O is the hydroxyl's, or at a vacancy the one within 4 Å whose level the vacancy changes most, up or down. It's compared with the O at the same site of the perfect film. A film's spectrum would be the mean over all its O. In, Ga and Zn count as bonded to O within 2.65, 2.35 and 2.5 Å, and to H within 2.45, 2.2 and 2.25, and H to O within 1.3.", "film's_making": "The film is modelled by 8 cubic, periodic and stoichiometric cells of 180 atoms, with no surface and no hydrogen of their own. A learned potential cooled each from a melt, at 10 K/ps from 1,900 to 700 K, at no pressure. r²SCAN relaxed the cells to zero pressure, though a cube keeps a shear stress of about 1 GPa, and aged them: it put a vacancy (neutral, and +2) or a proton at each O, or a hydride beside each metal atom, relaxed, undid that and relaxed again, and kept any form that was over 0.04 eV lower with no O–O or metal–metal bond. A wider search can still find lower ones. A sputtered or ALD film isn't made so, and its structure may differ.", "known_errors": "At three sites in r²SCAN with a whole hole, a 3×3×3 mesh in place of the four k-points changed the cross-section by 1% on average, and moved the edge and peaks by at most 0.1 eV, though a faint peak can come or go. No larger cell was tried, and no second code has repeated a spectrum.", "lab_check": "Six measured peaks of crystalline β-Ga₂O₃, In₂O₃ and Mg(OH)₂ were compared with our nearest ones. On the scale that we had fixed beforehand, from the highest peaks of ZnO and MgO, r²SCAN's with a whole hole were 1.0 eV off on average, or 30% of the peaks' spacing, which misses our bar of 15%. That matched different peaks of MgO, so after seeing the spectra we set the scale here on ZnO alone. On it the miss is 0.5 eV (15%) with a whole hole in either functional, which is no fresh test. Half a hole does as well on the oxides, but gives no separate first peak in the hydroxide. The heights weren't checked, and we found no measured spectrum of a film like these or of a defect.", "series": "O K edges: oxygen vacancies in amorphous In–Ga oxide (In:Ga = 1:1)", "cell": {"name": "cell 7, site 116", "atoms_with_no_defect": "In36 Ga36 O108", "side_Å": 13.26, "film's_density_g/cm³": 6.02}, "charge": "0", "metals_about_the_vacant_site_in_the_perfect_film": "Ga3", "atoms_within_4_Å_of_the_defect_or_described_below,_by_their_numbers_in_this_cell,_xyz_in_Å": "the vacant site: 0.00 0.00 0.00; Ga 68: -0.89 1.12 -0.53; Ga 60: 0.03 -0.11 1.64; O 151: 2.29 -0.18 0.62; Ga 41: 1.98 -0.41 -1.27; O 141: 0.72 -1.84 -1.48; O 106: -1.85 0.34 -1.96; O 90: -0.11 2.70 -1.21; O 149: -2.33 1.80 0.60; O 124: 0.82 -1.67 2.39; O 161: -1.64 -0.49 2.52; O 133: 0.39 1.45 2.71; O 167: 1.32 0.33 -2.87; In 15: -2.26 -1.72 -1.80; Ga 39: -3.00 0.44 1.60; O 95: 2.04 2.68 0.82; O 136: -3.27 -1.08 0.51; Ga 55: 2.52 -1.86 1.64; In 26: 0.17 -3.58 -0.39; Ga 63: 3.24 1.35 1.24; Ga 50: 0.69 3.19 2.02; O 107: 3.08 1.72 -1.78; In 4: 0.50 -1.40 -3.67", "O": "atom 151", "is": "the most changed O within 4 Å", "neighbours_(and_how_many_O_each_metal_has)": "Ga at 1.90 Å (4 O), Ga at 1.93 Å (4 O), Ga at 1.98 Å (5 O)", "from_the_defect_Å": 2.38, "in_the_perfect_film": "Ga at 1.87 Å (4 O), Ga at 1.92 Å (5 O), Ga at 2.01 Å (5 O)", "moved_from_there_Å": 0.23, "initial-state_shift_in_r²SCAN_eV": 0.71, "of_which_the_change_from_the_perfect_film_eV": 0.37, "absorption_in_the_perfect_film": {"cross-section_in_Mb_at_every_0.5_eV_from_528_eV": {"r²SCAN, whole hole": "0.00 0.00 0.00 0.00 0.00 0.00 0.00 0.02 0.06 0.14 0.28 0.47 0.80 1.19 1.28 1.16 1.16 1.06 0.81 0.71 0.78 0.82 0.75 0.69 0.64 0.49 0.43 0.50 0.53 0.49 0.43 0.41 0.37 0.32 0.27 0.27 0.27 0.25 0.28 0.30 0.30", "r²SCAN, half a hole": "0.00 0.00 0.00 0.00 0.00 0.00 0.02 0.04 0.09 0.16 0.24 0.36 0.61 0.94 1.08 1.08 1.19 1.19 1.03 1.00 1.04 1.01 0.96 1.03 0.93 0.70 0.61 0.62 0.64 0.59 0.56 0.54 0.48 0.40 0.37 0.34 0.30 0.32 0.34 0.35 0.34", "LAK, whole hole": "0.00 0.00 0.00 0.00 0.00 0.00 0.00 0.02 0.06 0.15 0.29 0.48 0.82 1.17 1.23 1.12 1.12 1.03 0.78 0.70 0.75 0.76 0.70 0.66 0.62 0.47 0.41 0.49 0.52 0.49 0.44 0.41 0.36 0.30 0.26 0.26 0.26 0.25 0.27 0.29 0.29"}, "peaks_in_eV_(and_Mb)": {"r²SCAN, whole hole": "534.8 (1.29), 538.4 (0.82), 542.0 (0.53)", "r²SCAN, half a hole": "536.2 (1.22), 538.1 (1.04), 539.6 (1.03)", "LAK, whole hole": "534.8 (1.25), 538.3 (0.77), 541.9 (0.53)"}, "edge_eV": {"r²SCAN, whole hole": 532.9, "r²SCAN, half a hole": 533.07, "LAK, whole hole": 532.86}, "mean_energy_eV": {"r²SCAN, whole hole": 538.65, "r²SCAN, half a hole": 539.1, "LAK, whole hole": 538.62}}, "absorption_with_the_defect": {"cross-section_in_Mb_at_every_0.5_eV_from_528_eV": {"r²SCAN, whole hole": "0.00 0.00 0.00 0.00 0.00 0.00 0.00 0.03 0.09 0.22 0.41 0.57 0.72 0.95 1.14 1.29 1.26 1.11 1.02 0.97 0.84 0.72 0.65 0.61 0.56 0.51 0.46 0.45 0.40 0.36 0.35 0.35 0.36 0.33 0.28 0.26 0.26 0.24 0.24 0.26 0.27", "r²SCAN, half a hole": "0.00 0.00 0.00 0.00 0.00 0.01 0.02 0.06 0.13 0.23 0.35 0.45 0.58 0.77 0.98 1.15 1.28 1.32 1.32 1.26 1.12 0.99 0.90 0.88 0.85 0.72 0.61 0.54 0.49 0.48 0.47 0.47 0.45 0.39 0.36 0.34 0.29 0.27 0.28 0.29 0.31", "LAK, whole hole": "0.00 0.00 0.00 0.00 0.00 0.00 0.01 0.03 0.10 0.24 0.42 0.56 0.71 0.93 1.10 1.25 1.24 1.09 0.99 0.94 0.80 0.67 0.60 0.58 0.54 0.49 0.44 0.43 0.40 0.36 0.35 0.34 0.35 0.32 0.28 0.26 0.25 0.23 0.24 0.25 0.26"}, "peaks_in_eV_(and_Mb)": {"r²SCAN, whole hole": "535.7 (1.30)", "r²SCAN, half a hole": "537.0 (1.32)", "LAK, whole hole": "535.7 (1.27)"}, "edge_eV": {"r²SCAN, whole hole": 532.58, "r²SCAN, half a hole": 532.57, "LAK, whole hole": 532.53}, "mean_energy_eV": {"r²SCAN, whole hole": 538.41, "r²SCAN, half a hole": 538.8, "LAK, whole hole": 538.39}}, "change_from_the_perfect_film_eV": {"edge": {"r²SCAN, whole hole": -0.32, "r²SCAN, half a hole": -0.5, "LAK, whole hole": -0.33}, "mean energy": {"r²SCAN, whole hole": -0.24, "r²SCAN, half a hole": -0.3, "LAK, whole hole": -0.23}}, "run_times": ["r²SCAN ground state, with core levels and field gradients, in VASP, 2 runs (179 to 180 atoms): 663 to 847 s each on 16 vCPUs (AMD EPYC).", "r²SCAN single point with a core hole, and its absorption at that density, in VASP, 2 runs (179 to 180 atoms): 1,545 to 2,160 s each on 16 vCPUs (AMD EPYC).", "r²SCAN single point with half a core hole, and its absorption at that density, in VASP, 2 runs (179 to 180 atoms): 2,183 to 2,582 s each on 16 vCPUs (AMD EPYC, Intel Xeon).", "LAK single point with a core hole, and its absorption at that density, in VASP, 2 runs (179 to 180 atoms): 1,912 to 1,962 s each on 16 vCPUs (AMD EPYC).", "LAK ground state, with core levels and field gradients, in VASP, 2 runs (179 to 180 atoms): 698 to 903 s each on 16 vCPUs (AMD EPYC)."]}